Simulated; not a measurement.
{"formula": "NiCu4", "space_group": "I4/mmm", "property": "magnetic moments under pressure", "method": {"name": "r²SCAN, from cells of slightly less and more volume with the shape and atoms relaxed, at 0 K", "program": "dft", "known_error": "In our tests of r²SCAN on three strongly magnetic metals, the net moment's fall with pressure was within 12% of the measured one in two of them, but three times too small in YFe₂, and in 29 crystals whose d ln m/d ln V was 1 or more, another meta-GGA found no magnetic order in half, and typically differed by a factor of two in the rest."}, "caution": "The crystal's structure or ground state is in some doubt; see the notes after the results.", "structure": {"cell": {"a": 2.516, "c": 17.69}, "sites": [["Ni", "2a", 0, 0, 0], ["Cu", "4e", 0, 0, 0.1992], ["Cu", "4e", 0, 0, 0.4023]], "relaxed_in": "r²SCAN", "starting_structure": "a calculated one from the Alexandria database"}, "values": {"log_moment_slope_with_log_volume": null, "hydrostatic_bulk_modulus_GPa": 175}, "ground_state": {"method": "r²SCAN", "program": "dft", "energy_above_hull_meV_per_atom": 23, "magnetic_order": "ferromagnetic", "kind_of_order_is_decided_in_this_method": false}, "notes_on_the_results": {"notes": ["With 2% less and more volume (steps of 0.02 in ln V), and the shape and atoms relaxed, in the same magnetic order, the pressure changes by +3.68 and −3.33 GPa, which is a bulk modulus of 175 GPa. Each 1% of volume changes a by 0.35% and c by 0.30%.", "The moments are too weak for a slope, at 0.015 μB per atom. From the squeezed cell to the stretched one, the integral of the spin density's size is 0.008, 0.015 and 0.020 μB per atom.", "The remaining notes are on the crystal's structure and ground state.", "Another structure of this formula, one built by analogy in space group P4_2/m, lies 6 meV per atom below the crystal.", "The magnetic order is undecided, since the lowest states are too close to rank with confidence. DFT often gives a metal weak moments that the real one lacks, so this one's may not be real."]}, "run_times": {"this_property": ["r²SCAN relaxation in a fixed cell, 5 runs (5 atoms, 1,600 k-points, spin-polarised): from 12 s (1 step) to 28 s (2 steps) on 16 vCPUs (Intel Xeon), summing to 1.8 min."]}}